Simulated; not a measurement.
{"material": "amorphous Hf₅₃La₄₇ oxide", "family": "amorphous high-κ oxides", "design": {"base": "Hf", "second": "La", "second_percent": 47, "third": null, "third_percent": 0, "fourth": null, "fourth_percent": 0, "nitrogen": 0}, "nominal_atomic_percent": {"Hf": 19.17, "La": 17.0, "O": 63.83}, "method": "One cell of this glass, which learned potentials quenched from the melt and DFT then relaxed. One cell's values scatter about the glass's. Springs kept the hot anions from pairing. So fast a quench leaves more disorder than a real glass has, and the composition may really crystallise or unmix. VASP then calculated the cells in r²SCAN+rVV10 at one k-point, without spin. A cell counts as relaxed if no force is over 0.15 eV/Å. A learned potential proposes how the ions follow a strain or a field, and directions in which it slides are pinned. That can leave one cell's modulus a fifth too high. The moduli are Voigt's averages, an upper bound. Neighbours are counted within 1.32 times the cation's usual distance to its three nearest anions, and their means are over the cations. The mean bond length averages each kind of bond's median. The formation energy is from the elements' crystals and molecules, whose runs had their own cutoff and k-meshes, with no correction. The electrons' responses are plain r²SCAN's. The spectrum is of independent electrons on a finer mesh, with the empty bands raised by HSE06's shift. Tauc's line is fitted where α is 30,000 to 200,000 per cm, and no gap is given where it ends well below the cells' lowest transitions. The index is at 633 nm, from ε∞ in a finite field, with that spectrum's dispersion.", "check_against_measurements": {"summary": "Against measurements on dense films and bulk glasses of oxides and oxynitrides, this method's mean error, and its root-mean-square error in a change, were: density 1% low and 5% (45 cases); Young's modulus 18% low and 21% (29 cases); index 1% high and 3% (34 cases); dielectric constant κ 3% low and 37% (76 cases); Tauc gap 13% low and 23% (31 cases, and 1 with no value). Over amorphous materials of all sorts, they were 1% high and 2% for 50 bond lengths, and 1% high and 13% for 53 coordination numbers. No formation energy or thermal conductivity was compared.", "properties": {"density": {"bar": "met", "least_change_taken_as_resolved": "12%"}, "Young's modulus": {"bar": "missed, with an error in a change of 21% (23% among films), against a bar of 11% and 64% for predicting no change", "least_change_taken_as_resolved": "26%"}, "refractive index": {"bar": "missed, with an error in a change of 4.1% among films, against a bar of 3.5% and 19% for predicting no change", "least_change_taken_as_resolved": "7%"}, "dielectric constant κ": {"bar": "missed, with an error in a change of 37% (45% among films), against a bar of 15% and 90% for predicting no change", "least_change_taken_as_resolved": "57%"}, "Tauc gap": {"bar": "missed, with an error in a change of 23%, against a bar of 9% and 39% for predicting no change", "least_change_taken_as_resolved": "26%"}, "mean bond length": {"bar": "missed, with an error in a change of 2.7% among films, against a bar of 2% and 22% for predicting no change", "least_change_taken_as_resolved": "4%"}, "mean coordination number": {"bar": "missed, with an error in a change of 13% (15% among films), against a bar of 10% and 69% for predicting no change", "least_change_taken_as_resolved": "17%"}}}, "known_limit": "In the comparison with measurements, five of nine films with much La or Zr had a calculated κ of 1.6 to 1.8 times the measured one, though two of LaLuO₃ had a third too little. So a rise in κ that comes from adding either may not be real.", "atoms_in_the_cell": {"Hf": 19, "La": 18, "O": 65}, "density_g_per_cm3": 7.915, "youngs_modulus_gpa": 110.273, "mean_coordination": 6.73, "mean_bond_length_angstrom": 2.31, "formation_energy_ev_per_atom": -3.78, "bulk_modulus_gpa": 107.604, "shear_modulus_gpa": 41.481, "failures": [], "structure_from_the_learned_potential": {"cubic_cell_side_angstrom": 11.414, "positions_angstrom": {"Hf": [[8.013, 8.894, 2.927], [6.772, 7.827, 8.524], [9.661, 6.069, 10.694], [6.407, 0.2, 9.062], [8.8, 10.117, 7.468], [2.797, 5.887, 2.372], [3.004, 3.292, 5.376], [2.409, 9.134, 5.323], [3.59, 9.468, 8.358], [8.26, 4.849, 1.97], [9.415, 2.4, 10.858], [4.979, 9.139, 2.402], [1.019, 6.263, 5.37], [5.802, 3.508, 3.741], [10.493, 9.7, 4.924], [6.02, 2.358, 11.374], [10.725, 7.027, 2.257], [3.372, 0.311, 11.22], [0.615, 1.038, 5.438]], "La": [[5.655, 6.303, 0.331], [3.744, 0.768, 3.056], [11.234, 3.533, 3.375], [11.064, 4.005, 8.04], [0.534, 0.003, 8.984], [8.72, 5.858, 5.479], [3.618, 2.233, 8.47], [5.974, 10.398, 5.484], [7.808, 0.917, 2.479], [1.738, 8.579, 0.015], [1.799, 3.299, 0.067], [6.92, 4.406, 8.523], [0.041, 7.791, 7.987], [8.749, 1.997, 5.872], [0.081, 0.066, 1.943], [5.056, 6.6, 5.196], [3.185, 5.827, 8.87], [9.154, 9.511, 10.97]], "O": [[1.968, 3.948, 9.207], [0.996, 10.605, 4.452], [8.731, 3.996, 7.052], [10.254, 5.224, 1.236], [7.592, 0.362, 7.252], [3.789, 9.981, 4.084], [5.996, 2.197, 8.929], [3.943, 4.629, 3.904], [0.118, 10.346, 11.301], [0.518, 8.296, 5.448], [10.533, 7.706, 0.259], [10.424, 11.247, 6.414], [6.904, 6.469, 7.021], [1.789, 1.909, 4.049], [6.287, 4.858, 2.265], [8.437, 10.189, 4.516], [2.66, 10.35, 9.967], [6.488, 4.786, 5.057], [1.323, 7.245, 1.981], [6.648, 8.625, 1.381], [7.099, 1.981, 4.328], [8.631, 6.922, 2.938], [7.069, 9.108, 6.949], [1.955, 6.51, 7.115], [11.271, 5.998, 9.466], [10.512, 1.848, 9.251], [10.958, 2.643, 5.939], [4.122, 8.683, 6.469], [2.291, 7.959, 9.301], [8.945, 4.092, 3.733], [2.018, 1.345, 10.004], [3.911, 4.094, 6.993], [10.332, 8.891, 3.064], [6.267, 8.397, 4.083], [7.819, 1.181, 10.632], [5.616, 6.245, 9.27], [11.033, 5.944, 3.894], [2.689, 7.163, 4.473], [2.091, 1.774, 6.681], [6.043, 10.842, 3.004], [5.617, 2.106, 1.972], [8.559, 7.329, 9.453], [5.374, 0.27, 10.837], [1.393, 4.367, 5.07], [6.127, 4.174, 10.762], [3.207, 5.641, 0.391], [5.173, 8.779, 9.295], [4.515, 2.136, 4.714], [10.421, 1.069, 3.811], [4.71, 11.239, 7.98], [3.594, 10.068, 1.183], [7.937, 6.09, 0.368], [10.793, 5.924, 6.637], [8.799, 10.41, 1.659], [10.265, 9.778, 8.849], [2.198, 1.015, 1.319], [3.994, 2.393, 11.093], [10.842, 2.055, 0.828], [9.206, 4.182, 9.937], [1.64, 4.264, 2.161], [4.374, 7.224, 2.294], [1.887, 9.983, 7.158], [7.661, 9.971, 9.246], [8.113, 3.009, 1.05], [9.632, 8.598, 6.402]]}}, "structure_relaxed_by_dft": {"cubic_cell_side_angstrom": 11.33, "positions_angstrom": {"Hf": [[7.975, 9.13, 3.039], [6.66, 7.76, 8.492], [9.501, 5.991, 10.742], [6.639, 0.366, 9.027], [8.708, 9.913, 7.346], [2.704, 5.803, 2.432], [2.807, 3.617, 5.312], [2.511, 9.17, 5.417], [3.614, 9.343, 8.44], [7.843, 5.142, 2.236], [9.365, 2.251, 10.71], [5.053, 9.113, 2.605], [0.91, 6.23, 5.255], [5.703, 3.39, 3.786], [10.562, 9.745, 5.002], [5.549, 2.781, 0.386], [10.488, 7.04, 2.37], [3.492, 0.132, 11.167], [0.574, 1.226, 5.376]], "La": [[5.463, 6.734, 0.277], [3.463, 0.894, 2.986], [11.042, 3.542, 3.033], [11.291, 4.018, 7.953], [0.572, 11.25, 9.05], [8.621, 6.165, 5.697], [3.953, 2.154, 8.151], [5.98, 10.445, 5.562], [7.921, 1.2, 2.585], [1.484, 7.834, 11.118], [1.585, 2.863, 11.191], [7.015, 4.406, 8.675], [0.04, 7.809, 7.995], [8.632, 2.078, 6.114], [11.244, 11.123, 1.918], [5.063, 6.597, 5.133], [3.417, 5.529, 8.655], [8.94, 9.556, 10.869]], "O": [[2.037, 3.867, 9.165], [1.129, 10.638, 4.501], [8.642, 4.188, 6.982], [9.917, 5.273, 1.406], [7.569, 0.193, 7.093], [3.882, 10.05, 4.174], [6.475, 2.199, 8.251], [4.047, 4.705, 3.871], [11.179, 10.279, 11.103], [0.646, 8.286, 5.564], [10.236, 7.687, 0.432], [10.503, 11.247, 6.507], [6.633, 6.268, 7.009], [1.662, 2.166, 3.949], [5.91, 4.43, 1.741], [8.522, 10.178, 4.773], [2.58, 9.905, 10.152], [6.834, 5.134, 4.168], [1.184, 7.158, 2.201], [6.64, 8.591, 1.408], [6.968, 2.024, 4.669], [8.441, 7.046, 2.935], [7.097, 8.796, 6.787], [1.834, 5.074, 6.613], [11.311, 6.195, 9.751], [11.008, 2.054, 9.451], [10.877, 2.903, 5.783], [4.183, 8.614, 6.562], [2.35, 7.637, 8.775], [8.632, 3.497, 2.997], [2.524, 1.156, 9.677], [4.241, 4.16, 6.785], [10.272, 8.941, 3.159], [6.301, 8.355, 4.188], [8.515, 0.608, 9.935], [5.652, 6.156, 9.361], [10.587, 5.89, 4.065], [2.717, 7.208, 4.719], [2.022, 2.058, 6.6], [6.43, 10.637, 3.16], [5.633, 1.957, 2.369], [8.422, 7.12, 9.353], [5.412, 0.817, 10.617], [1.598, 4.803, 4.042], [4.93, 3.715, 10.068], [3.087, 6.289, 0.329], [5.087, 8.562, 9.537], [4.272, 2.261, 4.757], [10.353, 1.026, 3.872], [4.84, 11.066, 8.04], [4.047, 10.275, 1.365], [7.628, 5.804, 0.289], [10.773, 6.025, 6.735], [8.793, 10.515, 1.692], [10.137, 9.594, 8.749], [1.878, 0.509, 1.103], [3.684, 2.076, 0.761], [10.531, 2.029, 0.984], [9.272, 4.121, 9.892], [1.618, 4.328, 1.576], [4.326, 7.22, 2.485], [1.977, 10.012, 7.253], [7.437, 9.717, 9.061], [7.581, 2.49, 0.366], [9.666, 8.45, 6.318]]}}, "run_times": ["melt and quench on the learned potential PET-MAD-S 1.6 (with VASP's single points, to correct its pressure), 6 runs (97 to 102 atoms): 4,872 to 18,963 s each on 4 vCPUs (AMD EPYC, Intel Xeon).", "r²SCAN+rVV10 relaxation in VASP, 6 runs (97 to 102 atoms): 567 to 8,546 s each on 16 vCPUs (AMD EPYC, Intel Xeon).", "r²SCAN response to a field in VASP, 4 runs (97 to 102 atoms): 1,999 to 4,645 s each on 16 vCPUs (AMD EPYC, Intel Xeon).", "r²SCAN+rVV10 force constants in VASP, 4 runs (97 to 102 atoms): 1,140 to 1,672 s each on 16 vCPUs (AMD EPYC, Intel Xeon).", "r²SCAN+rVV10 elastic constants in VASP, 6 runs (97 to 102 atoms): 1,940 to 6,897 s each on 16 vCPUs (AMD EPYC).", "HSE06 levels in VASP, 4 runs (97 to 102 atoms): 397 to 710 s each on 16 vCPUs (AMD EPYC, Intel Xeon).", "r²SCAN optical spectrum in VASP, 4 runs (97 to 102 atoms): 980 to 1,340 s each on 16 vCPUs (AMD EPYC, Intel Xeon)."]}